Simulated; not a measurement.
{"formula": "LaSn4", "space_group": "Imma", "property": "relaxed structure and formation energy", "method": {"name": "r²SCAN", "program": "dft", "known_error": "On alloys and other crystals with few anions or none in our tests, it missed measured formation enthalpies by 0.05 eV per atom and volumes by 1.5% on average. Its competing phases and elements may have used any of our builds. Put on one zero, their energies agreed within 0.13 meV per atom in nine of ten, but about one magnetic run in fifty ended in another state."}, "notes": ["A learned potential took the relaxation's first steps, and DFT finished it. No distortion of lower symmetry was looked for, except any that an order of spins or orbitals brings, so the crystal may be unstable against one.", "The values with spin–orbit coupling rest on a further run, with no atom moved. All the others leave it out.", "The hull is built from a list of measured and predicted phases of these elements, in the same method. Most of those were relaxed by a learned potential and then loosely by DFT, which in a few left the potential's cell as it was.", "The states at the Fermi level are averaged over about 0.1 eV.", "A label such as Sn1 counts that element's sites, in the structure's order.", "The formation energy is relative to double hcp La and grey Sn.", "Our list of phases has no other structure of this formula, so none was compared.", "r²SCAN puts grey tin, the reference for Sn, about 0.1 eV per atom too far below white tin, the metal (against the real difference in Mehl et al., arXiv:2010.07168). So a metal's formation energy can be about 0.1 eV too high for each Sn atom, as our fit to measured intermetallics also finds, with a wide scatter. That changes its energy above the hull only where elemental Sn is a competing phase."], "values": {"formation_energy_eV_per_atom": -0.388, "energy_above_hull_meV_per_atom": 61, "cohesive_energy_eV_per_atom": 3.78, "band_gap_eV": 0.0, "states_at_fermi_level_per_eV_per_atom": 0.41, "unenhanced_sommerfeld_coefficient_mJ_per_K2_per_mol_of_atoms": 0.98, "density_g_per_cm3": 7.25, "volume_Å3_per_atom": 28.1, "magnetic_order": "none", "formation_energy_with_spin_orbit_eV_per_atom": -0.388, "band_gap_with_spin_orbit_eV": 0.0, "states_at_fermi_level_with_spin_orbit_per_eV_per_atom": 0.41, "dimensions_of_bonding": 3, "is_polar": false, "nearest_neighbours_Å": {"Sn–Sn": 2.98, "La–Sn": 3.35}, "neighbours": {"La": "13 Sn (11 at 3.35 to 3.47 and 2 at 4.15 Å)", "Sn1": "8 Sn (4 at 3.34, 2 at 3.35 and 2 at 3.47 Å) and 4 La at 3.38 Å", "Sn2": "8 Sn (4 at 3.29 and 4 at 3.34 Å) and 3 La (2 at 3.35 and 1 at 3.47 Å)", "Sn3": "7 Sn at 2.98 to 3.73 Å and 3 La (2 at 3.43 and 1 at 4.15 Å) [1 more Sn at 4.08 Å]"}, "lowest_mixture_of_other_formulas": [{"formula": "La2Sn5", "space_group": "Cmmm", "share_of_atoms": 0.7, "formation_energy_eV_per_atom": -0.641, "structure_is_from": "the Materials Project"}, {"formula": "Sn", "share_of_atoms": 0.3}], "energy_above_that_mixture_meV_per_atom": 61}, "structure": {"cell": {"a": 4.684, "b": 6.706, "c": 17.889}, "sites": [["La", "4e", 0, 0.25, 0.4006], ["Sn", "4a", 0, 0, 0], ["Sn", "4e", 0, 0.25, 0.5944], ["Sn", "8h", 0, 0.0281, 0.8065]], "relaxed_in": "r²SCAN", "before_relaxation": {"source": "a calculated one from the Alexandria database", "space_group": "Imma", "cell": {"a": 4.722, "b": 6.68, "c": 17.915}, "sites": [["La", "4e", 0, 0.25, 0.4011], ["Sn", "4a", 0, 0, 0], ["Sn", "4e", 0, 0.25, 0.5955], ["Sn", "8h", 0, 0.0223, 0.8058]]}}, "notes_on_the_results": {"notes": ["No lower state came from starting with parallel or opposed spins."]}, "run_times": {"relaxation_and_ground_state": ["The learned potential PET-MAD, first guess at the structure, which DFT may not use (10 atoms): 12 s on 4 vCPUs (AMD EPYC).", "r²SCAN single point, 6 runs (10 atoms): from 12 s (144 k-points, light settings) to 30 s (144 k-points, spin-polarised, light settings) on 4 vCPUs (AMD EPYC), summing to 1.9 min.", "r²SCAN single point, 5 runs: from 7 s (10 atoms, 432 k-points) to 18 s (20 atoms, 72 k-points, spin-polarised, light settings) on 16 vCPUs (AMD EPYC), summing to 68 s.", "r²SCAN relaxation, 2 runs (10 atoms): 13 s (128 k-points, 6 steps) and 17 s (432 k-points, 5 steps) on 16 vCPUs (AMD EPYC).", "r²SCAN single point with band energies (10 atoms, 200 k-points, bands at 142 k-points): 12 s on 16 vCPUs (AMD EPYC).", "r²SCAN single point with density of states (10 atoms, 72 k-points, 576-point k-mesh for the density of states): 12 s on 16 vCPUs (AMD EPYC).", "r²SCAN+SOC single point with density of states (10 atoms, 72 k-points, 576-point k-mesh for the density of states): 37 s on 16 vCPUs (AMD EPYC).", "Together these used 51 vCPU-minutes."]}}